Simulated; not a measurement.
{"formula": "Hf4GeAs", "space_group": "P4/mcc", "property": "relaxed structure and formation energy", "method": {"name": "r²SCAN", "program": "dft", "known_error": "On alloys and other crystals with few anions or none in our tests, it missed measured formation enthalpies by 0.05 eV per atom and volumes by 1.5% on average. Its competing phases and elements may have used any of our builds. Put on one zero, their energies agreed within 0.13 meV per atom in nine of ten, but about one magnetic run in fifty ended in another state."}, "notes": ["A learned potential took the relaxation's first steps, and DFT finished it. No distortion of lower symmetry was looked for, except any that an order of spins or orbitals brings, so the crystal may be unstable against one.", "The values with spin–orbit coupling rest on a further run, with no atom moved. All the others leave it out.", "The hull is built from a list of measured and predicted phases of these elements, in the same method. Most of those were relaxed by a learned potential and then loosely by DFT, which in a few left the potential's cell as it was.", "In our tests the cohesive energies of 22 transition metals missed by 0.4 eV per atom on average, and a compound carries its elements' errors in proportion.", "The states at the Fermi level are averaged over about 0.1 eV.", "The formation energy is relative to hcp Hf, diamond Ge and black As (not its usual form).", "Our list of phases has no other structure of this formula, so none was compared."], "structure": {"cell": {"a": 6.53, "c": 5.368}, "sites": [["Hf", "8m", 0.1564, 0.3434, 0], ["Ge", "2a", 0, 0, 0.25], ["As", "2c", 0.5, 0.5, 0.25]], "relaxed_in": "r²SCAN", "before_relaxation": {"source": "a calculated one from the Alexandria database", "space_group": "P4/mcc", "cell": {"a": 6.564, "c": 5.385}, "sites": [["Hf", "8m", 0.1556, 0.3428, 0], ["Ge", "2a", 0, 0, 0.25], ["As", "2c", 0.5, 0.5, 0.25]]}}, "values": {"formation_energy_eV_per_atom": -0.792, "energy_above_hull_meV_per_atom": 19, "cohesive_energy_eV_per_atom": 6.16, "band_gap_eV": 0.0, "states_at_fermi_level_per_eV_per_atom": 0.34, "unenhanced_sommerfeld_coefficient_mJ_per_K2_per_mol_of_atoms": 0.8, "density_g_per_cm3": 12.5, "volume_Å3_per_atom": 19.08, "magnetic_order": "none", "formation_energy_with_spin_orbit_eV_per_atom": -0.792, "band_gap_with_spin_orbit_eV": 0.0, "states_at_fermi_level_with_spin_orbit_per_eV_per_atom": 0.35, "dimensions_of_bonding": 3, "is_polar": false, "nearest_neighbours_Å": {"As–As": 2.68, "Ge–Ge": 2.68, "Hf–Ge": 2.81}, "neighbours": {"Hf": "2 Ge at 2.81 Å, 2 As at 2.81 Å and 11 Hf at 2.89 to 3.49 Å", "Ge": "2 Ge at 2.68 Å and 8 Hf at 2.81 Å", "As": "2 As at 2.68 Å and 8 Hf at 2.81 Å"}, "lowest_mixture_of_other_formulas": [{"formula": "Hf2As", "space_group": "Pnnm", "share_of_atoms": 0.5, "formation_energy_eV_per_atom": -0.904, "structure_is_from": "the Materials Project"}, {"formula": "Hf2Ge", "space_group": "I4/mcm", "share_of_atoms": 0.5, "formation_energy_eV_per_atom": -0.718, "structure_is_from": "the Materials Project"}], "energy_above_that_mixture_meV_per_atom": 19}, "notes_on_the_results": {"notes": ["No lower state came from starting with parallel spins."]}, "run_times": {"relaxation_and_ground_state": ["The learned potential PET-MAD, first guess at the structure, which DFT may not use (12 atoms): 11 s on 4 vCPUs (AMD EPYC).", "r²SCAN single point, 5 runs (12 atoms): from 9 s (144 k-points, light settings) to 33 s (144 k-points, spin-polarised, light settings) on 4 vCPUs, summing to 92 s.", "r²SCAN relaxation (12 atoms, 160 k-points, 5 steps): 10 s on 16 vCPUs (Intel Xeon).", "r²SCAN single point with band energies (12 atoms, 180 k-points, bands at 100 k-points): 9 s on 16 vCPUs (Intel Xeon).", "r²SCAN single point with density of states (12 atoms, 108 k-points, 864-point k-mesh for the density of states): 12 s on 16 vCPUs (Intel Xeon).", "r²SCAN+SOC single point with density of states (12 atoms, 108 k-points, 864-point k-mesh for the density of states): 43 s on 16 vCPUs (AMD EPYC).", "Together these used 27 vCPU-minutes."]}}